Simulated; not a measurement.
{"formula": "SnGe7", "space_group": "P-43m", "property": "surface energy and work function", "of": {"face": "(1 1 0)", "terminations": ["4 Ge, with SnGe3 at 2.05 Å beneath it as cut", "SnGe3, with 4 Ge at 2.05 Å beneath it as cut"]}, "method": {"name": "r²SCAN on a slab", "program": "dft", "known_error": "In our r²SCAN tests, work functions were 0.2 eV too low on average and up to 0.7 (37 faces of 16 crystals), and five elements' mean surface energies within 21% of measurement; compounds' are untested."}, "notes": ["The surface stress is rough: in our test on one face of a metal, it went from 0.8 to 1.9 N/m with the mesh and the thickness.", "The cut breaks 6.3 Ge–Ge (2.48 Å) and 2.1 Sn–Ge (2.59 Å) bonds per nm², for the two new faces together.", "The slab's two sides differ, so its energy and stress are their means, and any pair of numbers is in the order of the terminations.", "The slab is bare and stoichiometric. A learned potential (PET-OMat) chose its cut and starting positions, from which r²SCAN relaxed it, with its middle held. A reconstruction may have been missed, and no other thickness was tried.", "The values leave out spin–orbit coupling.", "The remaining notes are on the crystal's structure and ground state.", "r²SCAN puts grey tin, the reference for Sn, about 0.1 eV per atom too far below white tin, the metal (against the real difference in Mehl et al., arXiv:2010.07168). So a metal's formation energy can be about 0.1 eV too high for each Sn atom, as our fit to measured intermetallics also finds, with a wide scatter. That changes its energy above the hull only where elemental Sn is a competing phase."], "caution": "The crystal's structure or ground state is in some doubt; see the notes after the results.", "structure": {"cell": {"a": 5.795}, "sites": [["Sn", "1a", 0, 0, 0], ["Ge", "3c", 0, 0.5, 0.5], ["Ge", "4e", 0.2584, 0.2584, 0.2584]], "relaxed_in": "r²SCAN", "starting_structure": "an ordered model of a disordered alloy, made by putting other elements into a structure from the Materials Project or the Crystallography Open Database and relaxing it with the learned potential PET-OMat", "slab": {"atoms": 24, "thickness_A": 12.3, "surface_cell": {"a": 5.79, "b": 8.19, "gamma": 90.0}}}, "values": {"mean_surface_energy_J_per_m2": 1.05, "work_function_eV": [4.74, 4.61], "mean_tensile_surface_stress_averaged_over_directions_N_per_m": 0.4, "outer_atoms_move_out_from_slab_middle_A": [{"Ge": {"least": -0.49, "greatest": 0.39}}, {"Sn": -0.35, "Ge": {"least": -0.55, "greatest": 0.26}}]}, "ground_state": {"method": "r²SCAN", "program": "dft", "energy_above_hull_meV_per_atom": 35, "magnetic_order": "none"}, "notes_on_the_results": {"notes": ["The remaining notes are on the crystal's structure and ground state.", "The ground state's bands, in r²SCAN, touch or overlap only slightly, and that functional can close a real gap."]}, "run_times": {"this_property": ["The learned potential PET-OMat, first guess at the structure, which DFT may not use (8 atoms): 7 s on 4 vCPUs (Intel Xeon).", "The learned potential PET-OMat, screening and relaxations of candidate slabs, 3 runs (at most 112 atoms): from 36 s (1 face) to 2.8 min (9 faces) on 16 vCPUs (AMD EPYC), summing to 4.6 min.", "r²SCAN relaxation in a fixed cell, 5 runs (cell with vacuum): from 46 s (32 atoms, 25 k-points, 7 steps) to 2.8 min (48 atoms, 28 k-points, 6 steps) on 16 vCPUs (AMD EPYC), summing to 8.9 min.", "r²SCAN single point, 7 runs: from 25 s (16 atoms, 588 k-points) to 2.4 min (48 atoms, 50 k-points, cell with vacuum) on 16 vCPUs (AMD EPYC), summing to 8.7 min.", "r²SCAN single point, 2 runs (8 atoms): 69 s (980 k-points) and 90 s (1,120 k-points) on 4 vCPUs (AMD EPYC).", "r²SCAN single point with band energies, 2 runs (48 atoms, 50 k-points, bands at 18 k-points, cell with vacuum): 2.5 to 3.0 min each on 16 vCPUs (AMD EPYC).", "Together these used 7.6 vCPU-hours.", "These runs were for 5 cuts of its faces together."]}}